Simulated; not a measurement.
{"formula": "La2Ir3PdSb4", "space_group": "P-4m2", "property": "orbital make-up of the electronic states", "method": {"name": "r²SCAN, with Löwdin's projections of the states", "program": "our DFT code", "known_error": "In our tests on 61 crystals, our DFT code and VASP agreed within 0.05 eV on a centre and 1 point on a share nine times in ten, but another choice of orbitals often changes a share by 10 to 60% of itself, and typically moves a centre by 0.1 eV, or by 0.3 for an early metal's d and 0.7 for a metal's p."}, "notes": ["Our DFT code projects the states on free atoms' orbitals, made orthogonal by Löwdin's method, and our own script averages over energy, so counts and shares are approximate.", "A shell's centre is the mean energy of the middle 80% of its filled states, over all its element's atoms, and its marks are the means around their 10% and 90% points. Its count includes its share of the bonds, so a formally empty shell has one too.", "Energies are from the Fermi level, and states are counted down to −12 eV, or −17 for La 5d, Sb 5s and Sb 5p. A shell may have gaps between its marks, so its centre is a mean and needn't be a level. Weight in a distant band can pull a mark far out, and the centre too.", "Densities of states are of both spins, and are converged to about 5%, except beside narrow peaks and in dips. Those at the Fermi level are averaged over about 0.1 eV, so beside a steep edge they take in its tail.", "The rest of the states lies in shells that aren't named, such as most elements' outer s, or in no orbital, as between the atoms. Most metals' empty p shells aren't projected on, so their neighbours' counts and shares take in part of that weight.", "The d shell of La is wide enough to take in part of the neighbours' states, so its weight in the filled states and at the Fermi level can be too high.", "The f shell of La is empty in the free atom, so its count is mixed in from other states, and its weight in the filled states and at the Fermi level depends much on the projection.", "These states are calculated without spin–orbit coupling, which would split Ir 5d and Sb 5p."], "values": {"filled_shells": {"La 5d": {"electrons_per_atom": 2.2, "centre_eV": -2.56, "lower_mark_eV": null, "upper_mark_eV": -0.4}, "La 4f": {"electrons_per_atom": 0.2, "centre_eV": -1.77, "lower_mark_eV": -5.0, "upper_mark_eV": -0.2}, "Ir 5d": {"electrons_per_atom": 8.2, "centre_eV": -2.91, "lower_mark_eV": -5.1, "upper_mark_eV": -1.1}, "Pd 4d": {"electrons_per_atom": 9.3, "centre_eV": -3.39, "lower_mark_eV": -4.9, "upper_mark_eV": -1.8}, "Sb 5s": {"electrons_per_atom": 1.5, "centre_eV": -10.37, "lower_mark_eV": -11.8, "upper_mark_eV": -5.5}, "Sb 5p": {"electrons_per_atom": 3.3, "centre_eV": -4.11, "lower_mark_eV": -6.3, "upper_mark_eV": -1.0}}, "states_at_the_fermi_level_per_eV_per_atom": 0.6, "mean_states_per_eV_per_atom_in_ranges_from_the_fermi_level": {"−1.5 to 0 eV": 0.6, "−0.3 to 0 eV": 0.56, "0 to 0.3 eV": 0.49, "0 to 1.5 eV": 0.37}, "shares_at_the_fermi_level_percent": {"Ir 5d": 33, "La 5d": 23, "Sb 5p": 22, "Pd 4d": 6, "La 4f": 4, "Sb 5s": 3, "the rest": 8}, "states_at_the_fermi_level_per_eV_per_atom_of_its_element": {"La 5d": 0.7, "La 4f": 0.13, "Ir 5d": 0.66, "Pd 4d": 0.36, "Sb 5s": 0.052, "Sb 5p": 0.34}}, "structure": {"cell": {"a": 4.63, "c": 10.339}, "sites": [["La", "2g", 0, 0.5, 0.247], ["Ir", "1a", 0, 0, 0], ["Ir", "2g", 0, 0.5, 0.6182], ["Pd", "1b", 0.5, 0.5, 0], ["Sb", "1c", 0.5, 0.5, 0.5], ["Sb", "1d", 0, 0, 0.5], ["Sb", "2g", 0, 0.5, 0.8696]], "relaxed_in": "r²SCAN", "starting_structure": "a calculated one from the Alexandria database"}, "ground_state": {"method": "r²SCAN", "program": "our DFT code", "energy_above_hull_meV_per_atom": 8, "magnetic_order": "none"}, "notes_on_the_results": {"notes": ["Part of La 5d lies far down, among the s bands, which pull its lower mark down to −7.9 eV, so that isn't given as a value.", "Within 1.5 eV of the Fermi level the density of states, per eV and atom and averaged over about 0.1 eV, is highest (0.73) at −0.85 eV. Within 1.5 eV of the Fermi level it is lowest (0.27) at +1.20 eV."]}, "run_times": {"this_property": ["Our DFT code, r²SCAN single point with density of states (10 atoms, 256 k-points, 1,372-point k-mesh for the density of states): 74 s on 16 vCPUs (AMD EPYC)."]}}